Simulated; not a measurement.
{"formula": "Ca7TiN6", "space_group": "Ibam", "property": "phonon spectrum", "method": {"name": "harmonic phonons by finite displacements in r²SCAN", "program": "Our DFT code for the forces and phonopy 4.13 for the interpolation, with our own scripts for the force constants and sums", "known_error": "In our tests of r²SCAN, 11 of 136 crystals with a measured structure had an imaginary mode, and in 7 crystals whose lowest mode was at 20i to 73i cm⁻¹, VASP's lay within 9 cm⁻¹ of it."}, "notes": ["The force constants are from frozen waves at 5 distinct wavevectors, on a superlattice that is at least 12 Å across.", "The LO–TO splitting is from Born charges and ε∞ found by perturbation theory in our DFT code with r²SCAN.", "The zone's boundary is listed only where a wave doubles the cell.", "The dispersion's lines are in the reciprocal axes of the conventional cell, and run from Γ up to the wave that doubles the primitive cell. A point with * is interpolated, which is least sure for the lowest branches, and can make a real mode imaginary. At ζ = 0 the longitudinal modes have their shift for that direction.", "A negative frequency is an imaginary one.", "Wavevectors q are in the reciprocal axes of the conventional cell.", "The remaining notes are on the crystal's structure and ground state.", "The gap in r²SCAN is typically 20 to 30% too narrow, by our tests."], "caution": "Some of these results are doubtful; see the notes after them.", "values": {"has_imaginary_modes": null, "highest_frequency_cm-1": 751, "optical_frequencies_at_gamma_cm-1": [84, 94, 99, 100, 114, 119, 122, 122, 123, 139, 143, 148, 155, 158, 160, 164, 166, 172, 181, 184, 190, 191, 199, 215, 221, 223, 227, 236, 238, 240, 242, 243, 250, 259, 260, 265, 269, 272, 278, 280, 281, 281, 291, 293, 306, 311, 312, 315, 320, 324, 324, 326, 328, 331, 340, 347, 348, 350, 360, 363, 365, 374, 379, 387, 406, 419, 420, 445, 447, 459, 459, 462, 477, 615, 616, 627, 637, 638, 654, 737, 750], "frequencies_at_zone_boundary_cm-1": {"q = (0, 0, 1)": [-8, 82, 89, 96, 100, 103, 104, 110, 110, 117, 120, 120, 127, 137, 141, 144, 146, 150, 155, 166, 172, 180, 185, 198, 199, 201, 217, 220, 222, 226, 230, 231, 246, 252, 256, 256, 257, 259, 263, 266, 270, 271, 279, 288, 290, 301, 302, 302, 305, 306, 309, 313, 314, 318, 335, 337, 337, 340, 343, 350, 352, 355, 361, 384, 400, 402, 410, 419, 426, 432, 434, 445, 450, 461, 481, 507, 600, 609, 615, 632, 680, 694, 738, 751], "q = (1/2, 1/2, 0)": [30, 69, 94, 104, 115, 116, 117, 125, 127, 135, 139, 141, 143, 148, 154, 163, 163, 165, 175, 182, 190, 190, 194, 197, 202, 205, 206, 219, 220, 228, 231, 232, 235, 236, 244, 245, 254, 255, 259, 261, 269, 274, 280, 282, 287, 289, 290, 297, 299, 309, 312, 318, 318, 320, 329, 335, 337, 340, 343, 345, 351, 352, 355, 357, 385, 389, 415, 421, 424, 429, 441, 444, 464, 466, 472, 484, 605, 628, 635, 640, 653, 679, 744, 746], "q = (0, 1/2, 1/2)": [70, 70, 72, 72, 103, 103, 105, 105, 122, 122, 124, 124, 131, 131, 143, 143, 152, 152, 153, 153, 174, 174, 189, 189, 210, 210, 217, 217, 228, 228, 234, 234, 236, 236, 254, 254, 260, 260, 265, 265, 269, 269, 280, 280, 291, 291, 298, 298, 309, 309, 316, 316, 323, 323, 328, 328, 338, 338, 345, 345, 368, 368, 377, 377, 398, 398, 408, 408, 424, 424, 437, 437, 462, 462, 477, 477, 618, 618, 634, 634, 677, 677, 744, 744], "q = (1/2, 0, 1/2)": [73, 73, 96, 96, 107, 107, 124, 124, 136, 136, 141, 141, 146, 146, 154, 154, 164, 164, 174, 174, 185, 185, 190, 190, 208, 208, 217, 217, 219, 219, 233, 233, 239, 239, 249, 249, 253, 253, 261, 261, 273, 273, 276, 276, 285, 285, 297, 297, 305, 305, 312, 312, 316, 316, 331, 331, 338, 338, 350, 350, 356, 356, 360, 360, 382, 382, 418, 418, 423, 423, 448, 448, 463, 463, 470, 470, 617, 617, 644, 644, 663, 663, 745, 745]}, "dispersion_cm-1": {"(ζ, 0, 0)": {"ζ = 0": [0, 0, 0, 84, 94, 99, 102, 114, 119, 122, 122, 123, 142, 143, 148, 155, 159, 160, 164, 166, 172, 181, 184, 190, 191, 199, 215, 221, 223, 227, 238, 238, 240, 242, 243, 250, 259, 260, 265, 269, 274, 278, 280, 281, 281, 291, 293, 311, 312, 315, 320, 323, 324, 325, 327, 328, 331, 340, 347, 348, 350, 360, 363, 374, 379, 387, 406, 419, 420, 437, 445, 447, 459, 462, 477, 496, 615, 616, 627, 637, 654, 712, 737, 750], "ζ = 1/2*": [41, 81, 89, 95, 119, 122, 123, 124, 132, 132, 133, 145, 146, 153, 153, 159, 164, 166, 168, 169, 185, 189, 190, 199, 209, 210, 211, 215, 219, 224, 226, 231, 231, 239, 248, 252, 254, 259, 259, 263, 265, 272, 281, 285, 287, 287, 289, 296, 304, 306, 312, 312, 314, 319, 326, 334, 338, 338, 346, 350, 353, 357, 360, 363, 378, 393, 414, 423, 425, 425, 429, 450, 466, 467, 469, 479, 610, 632, 633, 640, 656, 676, 744, 746], "ζ = 1": [-8, 82, 89, 96, 100, 103, 104, 110, 110, 117, 120, 120, 127, 137, 141, 144, 146, 150, 155, 166, 172, 180, 185, 198, 199, 201, 217, 220, 222, 226, 230, 231, 246, 252, 256, 256, 257, 259, 263, 266, 270, 271, 279, 288, 290, 301, 302, 302, 305, 306, 309, 313, 314, 318, 335, 337, 337, 340, 343, 350, 352, 355, 361, 384, 400, 402, 410, 419, 426, 432, 434, 445, 450, 461, 481, 507, 600, 609, 615, 632, 680, 694, 738, 751]}, "(0, ζ, 0)": {"ζ = 0": [0, 0, 0, 84, 94, 99, 100, 114, 119, 122, 123, 124, 139, 143, 148, 155, 158, 160, 164, 166, 172, 181, 185, 190, 191, 207, 215, 221, 223, 227, 236, 240, 240, 242, 243, 250, 259, 260, 269, 270, 272, 278, 280, 281, 281, 291, 293, 306, 311, 314, 315, 320, 323, 324, 328, 330, 331, 347, 348, 350, 360, 363, 365, 374, 379, 385, 406, 419, 420, 421, 445, 447, 459, 462, 477, 489, 615, 627, 637, 638, 654, 705, 737, 750], "ζ = 1/2*": [56, 57, 77, 87, 93, 98, 100, 105, 115, 116, 118, 127, 128, 138, 143, 149, 152, 154, 165, 166, 174, 177, 178, 202, 203, 212, 213, 218, 223, 227, 229, 234, 241, 244, 247, 250, 261, 261, 263, 268, 268, 268, 274, 286, 295, 295, 295, 301, 302, 302, 308, 318, 321, 323, 331, 337, 340, 343, 348, 358, 363, 364, 378, 379, 380, 390, 405, 415, 424, 432, 433, 450, 451, 460, 470, 499, 611, 622, 630, 635, 663, 698, 744, 745], "ζ = 1": [-8, 82, 89, 96, 100, 103, 104, 110, 110, 117, 120, 120, 127, 137, 141, 144, 146, 150, 155, 166, 172, 180, 185, 198, 199, 201, 217, 220, 222, 226, 230, 231, 246, 252, 256, 256, 257, 259, 263, 266, 270, 271, 279, 288, 290, 301, 302, 302, 305, 306, 309, 313, 314, 318, 335, 337, 337, 340, 343, 350, 352, 355, 361, 384, 400, 402, 410, 419, 426, 432, 434, 445, 450, 461, 481, 507, 600, 609, 615, 632, 680, 694, 738, 751]}, "(0, 0, ζ)": {"ζ = 0": [0, 0, 0, 84, 94, 100, 102, 114, 119, 122, 122, 129, 139, 143, 148, 155, 158, 160, 164, 166, 172, 181, 184, 190, 199, 214, 215, 223, 227, 236, 238, 239, 240, 242, 243, 250, 259, 260, 265, 269, 272, 278, 280, 281, 288, 291, 293, 306, 311, 312, 315, 320, 324, 326, 327, 328, 331, 340, 347, 350, 351, 360, 363, 365, 374, 387, 406, 419, 420, 445, 447, 459, 459, 462, 463, 477, 615, 616, 637, 638, 654, 679, 737, 750], "ζ = 1/2*": [42, 54, 82, 86, 93, 98, 109, 109, 114, 121, 126, 127, 132, 138, 141, 141, 144, 157, 159, 163, 172, 176, 181, 187, 215, 218, 224, 225, 226, 229, 229, 236, 239, 241, 242, 249, 261, 263, 264, 265, 271, 275, 280, 287, 291, 292, 300, 307, 308, 308, 309, 313, 314, 325, 329, 330, 338, 338, 350, 351, 356, 361, 363, 368, 389, 397, 406, 412, 418, 438, 449, 450, 457, 464, 476, 484, 606, 619, 627, 628, 679, 680, 737, 751], "ζ = 1": [-8, 82, 89, 96, 100, 103, 104, 110, 110, 117, 120, 120, 127, 137, 141, 144, 146, 150, 155, 166, 172, 180, 185, 198, 199, 201, 217, 220, 222, 226, 230, 231, 246, 252, 256, 256, 257, 259, 263, 266, 270, 271, 279, 288, 290, 301, 302, 302, 305, 306, 309, 313, 314, 318, 335, 337, 337, 340, 343, 350, 352, 355, 361, 384, 400, 402, 410, 419, 426, 432, 434, 445, 450, 461, 481, 507, 600, 609, 615, 632, 680, 694, 738, 751]}}, "density_of_states": {"bin_width_cm-1": 40, "percent_of_modes": [0, 2, 7, 11, 8, 11, 11, 12, 10, 5, 5, 6, 1, 0, 0, 4, 2, 1, 2], "percent_imaginary": "<0.1"}, "mean_frequency_cm-1": null, "zero_point_energy_meV_per_atom": null, "vibrational_entropy_J_per_K_mol_atoms": null, "isochoric_heat_capacity_J_per_K_mol_atoms": null}, "structure": {"cell": {"a": 6.293, "b": 11.444, "c": 12.722}, "sites": [["Ca", "4a", 0, 0, 0.25], ["Ca", "8j", 0.2212, 0.0454, 0], ["Ca", "16k", 0.1264, 0.2779, 0.1258], ["Ti", "4b", 0.5, 0, 0.25], ["N", "8j", 0.1115, 0.8429, 0], ["N", "16k", 0.189, 0.3948, 0.3236]], "relaxed_in": "r²SCAN", "starting_structure": "a calculated one from the Materials Project"}, "ground_state": {"method": "r²SCAN", "program": "our DFT code", "energy_above_hull_meV_per_atom": 27, "magnetic_order": "none"}, "notes_on_the_results": {"notes": ["It isn't settled whether any mode is imaginary. The lowest calculated mode is 8i cm⁻¹ at the zone-boundary point q = (0, 0, 1). That mode's stiffness is within the calculation's noise of zero. It has 45% of its kinetic energy on Ca, 45% on N and 10% on Ti. N moves furthest.", "The optical frequencies at Γ are without the shift of the longitudinal modes, which takes none above the highest.", "The sums over the modes don't count as values, since they need every mode to be real, which is in doubt. With every imaginary mode taken as a real one of the same size, the sums over the zone give a mean frequency of 300 cm⁻¹, a zero-point energy of 55.8 meV per atom, and at 298 K an entropy of 21.8 and a heat capacity of 20.6 J/(K·mol of atoms). The lowest gap in the spectrum runs from 507 to 600 cm⁻¹."]}, "run_times": {"this_property": ["Our DFT code, r²SCAN single point, 103 runs: from 16 s (28 atoms, 64 k-points) to 2.6 min (56 atoms, 32 k-points) on 16 vCPUs, summing to 73 min.", "Our DFT code, r²SCAN DFPT permittivity and Born charges with their ground state (28 atoms, 45 k-points, further k-points of its own for the field's response): 28 s on 16 vCPUs (AMD EPYC).", "phonopy, phonon spectrum and thermal properties from given force constants (28 atoms): 7 s on 4 vCPUs (AMD EPYC).", "phonopy, phonon density of states from given force constants (28 atoms): 4 s on 4 vCPUs (AMD EPYC).", "phonopy, phonon dispersion from given force constants (28 atoms): 2 s on 4 vCPUs (AMD EPYC).", "Together these used 19 vCPU-hours."]}}